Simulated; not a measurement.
{"material": "amorphous B₅₄N₄₆ at 2.716 g/cm³", "nominal_atomic_percent": {"B": 54.0, "N": 46.0}, "how_its_cells_were_made": "Learned potentials (NEPs) cooled 6 melts of about 100 atoms (starting temperature 4500 to 5200 K) at 39 to 180 K/ps, at the stated density. Of several coolings of each, the amorphous one of lowest energy was annealed by the learned potential PET-MAD. The amorphous ones were 4 from NEP89. VASP, in r²SCAN+rVV10 without spin, then relaxed each glass's atoms at 0 K. Springs hindered gas molecules from forming while it was hot. The density is an input. So fast a quench leaves far more dangling bonds than a real film has, and the composition may really crystallise or unmix.", "cell": "Number 4 of 4. One cell's values scatter about the glass's.", "atoms_in_the_cell": {"B": 54, "N": 46}, "structure": {"method": "A learned potential's quench, last relaxed in r²SCAN+rVV10 by our DFT code.", "cubic_cell_side_angstrom": 9.089, "positions_angstrom": {"B": [[4.54, 5.62, 3.57], [7.53, 8.47, 2.63], [5.07, 8.34, 0.79], [3.02, 5.06, 2.89], [1.43, 5.19, 8.01], [8.2, 6.46, 7.29], [6.47, 8.13, 6.14], [5.26, 3.53, 1.21], [5.48, 0.37, 4.2], [1.06, 7.75, 8.18], [4.24, 1.85, 2.67], [1.38, 6.94, 2.57], [4.13, 8.44, 6.73], [8.94, 3.61, 8.85], [2.75, 8.94, 0.74], [3.53, 8.39, 2.97], [8.24, 0.67, 3.27], [0.57, 5.09, 5.44], [3.87, 4.36, 8.07], [4.74, 6.16, 6.52], [0.2, 1.56, 6.1], [8.38, 7.98, 0.95], [7.32, 6.55, 0.37], [1.95, 0.35, 6.43], [7.56, 2.14, 8.79], [0.06, 3.05, 3.61], [2.29, 6.84, 6.07], [5.47, 6.79, 7.85], [1.04, 8.98, 3.96], [3.13, 4.43, 5.48], [8.96, 7.67, 5.78], [3.29, 2.22, 0.29], [5.14, 7.0, 4.31], [6.62, 2.47, 3.02], [6.53, 1.56, 6.02], [6.86, 5.07, 2.47], [5.53, 3.82, 6.1], [4.99, 5.8, 0.98], [8.26, 6.9, 3.06], [7.9, 3.43, 5.52], [2.37, 1.98, 4.66], [7.96, 8.98, 7.97], [1.88, 2.85, 7.25], [3.22, 6.72, 8.83], [1.94, 2.01, 2.23], [6.51, 4.61, 8.47], [0.74, 1.17, 8.89], [7.2, 5.72, 5.05], [8.56, 8.29, 4.03], [0.91, 4.44, 1.97], [5.76, 0.06, 8.53], [8.98, 6.07, 0.6], [6.57, 7.69, 1.53], [3.91, 2.02, 6.63]], "N": [[6.3, 3.71, 2.25], [2.72, 2.9, 5.78], [7.38, 3.56, 8.49], [4.26, 2.49, 1.32], [3.65, 4.6, 4.11], [1.31, 7.96, 6.49], [6.94, 0.87, 8.34], [6.77, 4.31, 5.54], [0.06, 3.84, 4.82], [1.92, 5.47, 5.71], [1.68, 5.53, 2.63], [2.34, 7.88, 8.96], [5.35, 2.41, 6.32], [6.11, 6.81, 5.39], [0.43, 6.36, 8.22], [1.08, 3.08, 2.55], [2.8, 5.41, 8.44], [6.42, 6.09, 1.47], [3.43, 0.57, 6.59], [5.5, 8.25, 7.36], [4.16, 5.53, 2.17], [5.13, 4.47, 0.02], [4.64, 6.93, 0.07], [0.07, 4.65, 0.89], [0.91, 3.88, 7.72], [8.88, 2.16, 0.19], [7.93, 2.09, 6.06], [1.13, 1.39, 7.28], [3.85, 8.73, 1.63], [7.87, 8.04, 6.85], [0.05, 8.78, 8.85], [8.01, 2.09, 3.35], [7.59, 5.7, 3.54], [0.14, 7.01, 1.77], [4.64, 8.29, 3.91], [3.63, 7.17, 6.29], [2.11, 1.28, 0.74], [1.28, 1.0, 5.0], [2.92, 1.72, 3.3], [2.03, 8.12, 3.27], [3.29, 2.84, 8.05], [6.3, 0.31, 5.36], [5.49, 1.58, 3.33], [6.9, 6.06, 8.1], [8.57, 6.09, 5.84], [4.36, 4.69, 6.5]]}}, "density": {"method": "It's an input.", "g_per_cm3": 2.72}, "pressure": {"method": "The static pressure at that density, in r²SCAN+rVV10 by our DFT code.", "known_error": "It was within 1.5 GPa of VASP's in 19 films. It depends on the quench, and isn't a prediction of a deposited film's stress.", "gpa": -3.4}, "thermal_conductivity": {"method": "Calculated by the harmonic theory of Allen and Feldman, in r²SCAN+rVV10 without spin, by our plane-wave PAW DFT code. That relaxed the cell's atoms again at its volume, to 0.003 eV/Å, and found its force constants by perturbation theory, at 500 eV and the k-point (¼, ¼, ¼). They were interpolated to 4×4×4 wavevectors, with the long-ranged forces of the Born charges. A mode's diffusivity sums its couplings to the others by the heat flux, and we gave that sum's delta function a Gaussian's standard deviation of 2.4 meV, which is four spacings of the lower half of the modes. The modes have Bose–Einstein statistics, and the structure is frozen at every temperature. Anharmonicity, the long free paths of sound waves, any electrons' heat and a film's interfaces are left out.", "known_error": "It failed its check, and can read far too low. For 17 films of silicon nitride, silicon and carbon at room temperature, it gave a median 0.7 of the measured value, and 0.4 to 1.0 for eight in ten. It told them apart no better than one constant does. Hydrogenated silicon came out at a third of the measured value, and a bulk diamond-like carbon at under a tenth. Three carbon films read 0.8 to 1.5 at room temperature, and 0.4 to 0.9 at 100 K.", "cautions": ["Some of these results are doubtful; see the notes after them."], "at_300_k_w_per_m_k": 1.95, "along_x_y_and_z_at_300_k_w_per_m_k": [2.15, 2.24, 1.48], "by_temperature_w_per_m_k": {"100 K": 0.457, "150 K": 0.854, "200 K": 1.26, "250 K": 1.64, "300 K": 1.95, "400 K": 2.43, "500 K": 2.75, "600 K": 2.97}, "notes_on_the_results": {"cautions": ["In this cell, halving or doubling the Gaussian changes the value at 100 K by 32%."]}}, "dielectric_response": {"method": "Perturbation theory in r²SCAN+rVV10 by our DFT code, on a shifted 2×2×2 mesh, with the ions' part from the harmonic modes at Γ. One soft mode can dominate that part in a cell.", "known_error": "These weren't checked against measurements, and defect levels in a quenched cell's gap can inflate them. In 16 cells the electronic constant was a median 7% above that of a method in VASP, and the static one 11%.", "electronic_dielectric_constant": 5.51, "static_dielectric_constant": 9.23, "mean_born_charges_e": {"B": 1.9, "N": -2.23}}, "notes_on_the_results": {"remarks": ["2 of the 6 melts ended with crystallites or stacked layers, and are left out."]}, "run_times": ["r²SCAN+rVV10 relaxation, perturbation theory with a field and Allen–Feldman sums in our DFT code (100 atoms): 417 s on 16 vCPUs (AMD EPYC)."]}